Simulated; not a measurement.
{"formula": "NbRu", "space_group": "P4/mmm", "property": "optical response and colour of a metal", "method": {"name": "r²SCAN", "program": "dft", "known_error": "In our tests on 21 metals, its reflectance near 633 nm missed the measured one by 4 percentage points in the median, but by 19 to 28 in copper, TiN and AuAl₂, and in an earlier test by 38 in VN."}, "notes": ["The spectrum is that of independent particles, without local fields or spin–orbit coupling. The free electrons' damping isn't calculated, but taken as 0.1 eV. The transitions between bands are smeared by 0.1 eV, and their lifetimes, which would smooth peaks and dips, are left out.", "A reflectance is a flat surface's at normal incidence, and the colour is that of its mirror reflection in daylight. They and ε are means over polarisations. The film is free-standing and has that mean ε, and the sunlight is AM1.5G. The sphere is far smaller than the wavelength, and a value for a range is a mean over photon energy. The dip is the lowest clear local minimum from 390 to 750 nm, and its place is only rough.", "The lowest plasmon is taken as the first energy at which ε₁ rises through zero with an ε₂ under 2, or under 5 if that zero is sharp. The strongest peak of energy loss can lie far higher. Over 8 eV ε₁ often grazes zero, so the plasmon can be many eV wide, and another zero could have counted. Its energy hasn't been tested against measurement.", "The remaining notes are on the crystal's structure and ground state.", "A real form can lie above another if it is made at high pressure or temperature. DFT can also misrank two forms, as r²SCAN puts rutile above anatase, and hcp Co above bcc."], "caution": "The crystal's structure or ground state is in some doubt; see the notes after the results.", "values": {"unscreened_plasma_energy_of_free_electrons_eV": 7.17, "polarisation_of_plasmon_and_onset": "none, as they are those of the mean ε", "lowest_plasmon_eV": 10.47, "interband_onset_eV": null, "reflectance_percent": {"450 nm": 61, "550 nm": 58, "633 nm": 54, "650 nm": 54}, "permittivity_at_633_nm": {"ε1": 9.2, "ε2": 26}, "dip_in_reflectance": {"wavelength_nm": 650, "reflectance_percent": 54}, "interband_ε2": {"0.5 eV": 22, "0.75 eV": 22, "1 eV": 27, "1.25 eV": 24, "1.5 eV": 24, "2 eV": 26, "3 eV": 32, "5 eV": 17}, "colour_CIELAB": {"L*": 80, "a*": -2, "b*": -4, "C*": 4}, "sunlight_absorbed_by_an_opaque_piece_percent": 37, "daylight_through_a_10_nm_film_percent": 13, "width_of_hyperbolic_range_eV": 0.0, "absorption_of_a_small_sphere_in_water_um2_per_um3": {"400 to 700 nm": 7.5, "700 to 1350 nm": 4.9}, "mean_interband_ε2_from_800_to_2500_nm": 24}, "structure": {"cell": {"a": 3.051, "c": 3.39}, "sites": [["Nb", "1a", 0, 0, 0], ["Ru", "1d", 0.5, 0.5, 0.5]], "relaxed_in": "r²SCAN", "starting_structure": "a calculated one from the Materials Project"}, "ground_state": {"method": "r²SCAN", "program": "dft", "energy_above_hull_meV_per_atom": 80, "magnetic_order": "none"}, "notes_on_the_results": {"notes": ["The mean ε₁ first rises through zero at 1.42 eV, but with an ε₂ of 25 that is too damped to count as a plasmon. The lowest zero that is sharp, or has little loss, is the plasmon at 10.47 eV.", "Up to 8 eV, the mean ε₂ of the transitions between bands has a local peak of 35 at 2.4 eV. It is already over 1 at 0.3 eV, the lowest energy that is looked at, so no onset is given. A clear window, in which it stays under 1 just above the plasmon, is looked for only where the plasmon lies under 5 eV.", "At 633 nm, depending on the polarisation, it reflects 57% across c and 48% along c, a contrast of 8 points by the unrounded values.", "The absorption of a small sphere of it in water has no strong, clear peak between 0.5 and 5 eV, but rises to 30 μm² per μm³ by 5 eV. The sphere's plasmon needs ε₁ near −3.5 and a small ε₂.", "From 2.54 eV to 3.00 eV, ε₁ is negative for one polarisation and positive for another. But to count as hyperbolic it has to be larger in size than ε₂ in both, and no such range is 0.05 eV wide. Within that stretch it comes nearest at 2.91 eV, where ε is −3.2 + 29i across c and 4.5 + 41i along c.", "The remaining notes are on the crystal's structure and ground state.", "The crystal lies 80 meV per atom above another structure of this formula, one built by analogy with a form of Nb₅VRu₆, in space group Immm."]}, "run_times": {"this_property": ["r²SCAN single point with independent-particle optics (2 atoms, 1,764 k-points, 21 empty bands): 3.0 min on 4 vCPUs (AMD EPYC)."]}}